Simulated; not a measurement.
{"formula": "EuAl2Cl8", "space_group": "P2/c", "property": "electric field gradients and quadrupole couplings", "method": {"name": "r²SCAN+rVV10", "program": "dft", "known_error": "In our tests on 74 crystals, none a known magnet or with a U, 83 quadrupole couplings lay typically 10% from the measured ones, but small ones can be far off, and in four salts with nearly degenerate d orbitals Fe's Mössbauer splittings were mostly 1.6 to 3 times too large."}, "notes": ["The gradients are for atoms at rest. Vzz is the tensor's principal value of largest size. A coupling is the size of eQVzz/h, for the isotope's tabulated quadrupole moment Q (Stone, IAEA, INDC(NDS)-0833, 2021). A site's number counts its element's sites in the structure's order.", "Spin–orbit coupling is left out, which can move the gradients at and beside Eu. In our tests it moved some heavy elements' by next to nothing, and Bi's in Bi₂Se₃ by over half.", "We haven't compared a gradient at Eu with measurement, so the known error doesn't cover it.", "The gradients are those of the magnetic state, whose order, uneven filling of the orbitals or slight distortion can give a site a gradient or an asymmetry that the structure's symmetry forbids. Where it makes a site's atoms differ, the largest is given. An NQR line leaves out the hyperfine field of that order, which would split it.", "The remaining notes are on the crystal's structure and ground state.", "r²SCAN can make the volume of a compound of divalent Eu 5% too small.", "r²SCAN puts europium's filled 4f states too high, so the real gap may be much wider than r²SCAN's.", "r²SCAN+rVV10 can choose the wrong magnetic order, or give one to a crystal that really has none."], "caution": "The crystal's structure or ground state is in some doubt; see the notes after the results.", "structure": {"cell": {"a": 6.687, "b": 6.927, "c": 12.783, "beta": 92.29}, "sites": [["Eu", "2e", 0, 0.1696, 0.25], ["Al", "4g", 0.1807, 0.2559, 0.9137], ["Cl", "4g", 0.1242, 0.1697, 0.6185], ["Cl", "4g", 0.2645, 0.4924, 0.3278], ["Cl", "4g", 0.2329, 0.327, 0.076], ["Cl", "4g", 0.351, 0.0086, 0.8676]], "relaxed_in": "r²SCAN+rVV10", "starting_structure": "a calculated one from the Materials Project"}, "values": {"sites": {"Eu": {"Vzz_1e21_V_per_m2": -2.34, "asymmetry": 0.62, "isotope": "151Eu", "quadrupole_coupling_size_MHz": 51.2, "highest_NQR_line_MHz": 14.4}, "Al": {"Vzz_1e21_V_per_m2": -0.57, "asymmetry": 0.41, "isotope": "27Al", "quadrupole_coupling_size_MHz": 2.03, "highest_NQR_line_MHz": 0.591}, "Cl1": {"Vzz_1e21_V_per_m2": 10.4, "asymmetry": 0.4, "Vzz_axis": "towards a neighbouring Al", "isotope": "35Cl", "quadrupole_coupling_size_MHz": 20.5, "highest_NQR_line_MHz": 10.5}, "Cl2": {"Vzz_1e21_V_per_m2": 12.6, "asymmetry": 0.33, "Vzz_axis": "towards a neighbouring Al", "isotope": "35Cl", "quadrupole_coupling_size_MHz": 24.9, "highest_NQR_line_MHz": 12.7}, "Cl3": {"Vzz_1e21_V_per_m2": 12.0, "asymmetry": 0.25, "Vzz_axis": "towards a neighbouring Al", "isotope": "35Cl", "quadrupole_coupling_size_MHz": 23.7, "highest_NQR_line_MHz": 12.0}, "Cl4": {"Vzz_1e21_V_per_m2": 10.9, "asymmetry": 0.46, "Vzz_axis": "towards a neighbouring Al", "isotope": "35Cl", "quadrupole_coupling_size_MHz": 21.5, "highest_NQR_line_MHz": 11.1}}}, "ground_state": {"method": "r²SCAN+rVV10", "program": "dft", "energy_above_hull_meV_per_atom": 0, "magnetic_order": "ferromagnetic", "kind_of_order_is_decided_in_this_method": false}, "notes_on_the_results": {"notes": ["By Löwdin's projections, Cl2's p orbital along the axis of Vzz holds 1.67 electrons, and the two across it 1.89 each on average; Cl3's p orbital along the axis of Vzz holds 1.68 electrons, and the two across it 1.88 each on average; Cl4's p orbital along the axis of Vzz holds 1.69 electrons, and the two across it 1.87 each on average. These counts move charge from anions to cations, so they compare only between sites with like neighbours, and to about 0.03 electron. In our tests such counts followed large changes of a gradient, but not always those of about 10%.", "The remaining notes are on the crystal's structure and ground state.", "The magnetic order is undecided, since the lowest states are too close to rank with confidence.", "The gap depends on the order: in r²SCAN+rVV10 and on the same k-points, another state, with opposed spins and no net moment, has a gap that is 0.10 eV wider."]}, "run_times": {"this_property": ["r²SCAN+rVV10 single point with electric field gradients (22 atoms, 64 k-points, spin-polarised): 50 s on 16 vCPUs (AMD EPYC).", "r²SCAN+rVV10 single point (22 atoms, 64 k-points, spin-polarised): 64 s on 16 vCPUs (AMD EPYC).", "Together these used 30 vCPU-minutes."]}}